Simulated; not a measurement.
{"material": "amorphous AlBO₃ on 4H-SiC", "family": "amorphous insulators on GaN and silicon carbide", "design": {"channel": "4H-SiC", "host": "Al", "guest": "B", "share": 0.5, "nitrogen": 0}, "what": "one periodic stack of amorphous AlBO₃ and 4H-SiC(0001), with two interfaces", "formula": "Al24B24C120H24O84Si120", "method": "Quenched from the melt with the learned potential PET-MAD, and partly relaxed in r²SCAN with the channel's inner planes held. The barriers use this stack's line-up, HSE06 edges for the channel, and dielectric-dependent PBE0 edges for the vibrating glass. The channel is two mirrored halves, whose backs are capped with hydrogen and face each other across a gap.", "check_against_measurements": {"summary": "Barriers for holes were compared with 18 photoemission values from three groups, mostly of simple oxides on GaN. A change of insulator within one group's values was 0.63 eV off, against 1.03 eV for predicting no change, but among the metal oxides alone it was hardly better than predicting no change. Barriers for electrons failed the same check (1.6 eV off, no better than no change), and oxynitrides, the interface's own dipole and the other properties are unchecked.", "properties": {"barrier for holes": {"bar": "missed, with an error in a change of 0.63 eV, where 0.5 was allowed and predicting no change gives 1.03", "least_change_taken_as_resolved": "0.65 eV"}}, "failed": {"barrier for electrons": "an error in a change of 1.63 eV, against a bar of 0.50 and 1.60 for predicting no change"}}, "known_limit": "Against 12 measured cases on GaN and SiC, ten of this method's conduction edges were within about 0.8 eV, as often high as low. MgO's was about 3 eV too low, and that of an oxide of Al and Ti 1.5 eV too high. So a change in the barrier for electrons between insulators was no better than predicting none.", "caveats": ["By our own rule, a cell is partly crystallised if its cations' strongest Bragg peak is over half a perfect crystal's. Glassy ones have 0.15 to 0.4 of it, and some lie between.", "The hybrid's gaps of these glasses can miss those of real films by about 2 eV either way. Silica's is 9.9 eV against a measured 8.9 (Afanas'ev and Stesmans, 2000), and MgO's barriers on GaN are 2.3 eV for holes and 0.1 for electrons, against a measured 1.2 and 2.8 (Supardan and colleagues, 2019)."], "against_photoemission": "This very pair wasn't compared. In the check's Al₂O₃ on 4H-SiC, the insulator's conduction edge over the channel's valence edge is 0.82 eV below one group's measured value, and the barrier for holes is 0.71 eV above one group's measured value. In the check's Al₂Hf₂O₇ on 4H-SiC, the insulator's conduction edge over the channel's valence edge is 0.24 eV below one group's measured value, and the barrier for holes is 1.01 eV above one group's measured value. This design may miss by another amount.", "quench_ps": 13.8, "partly_crystallised": false, "strongest_bragg_peak_of_the_cations": 0.183, "barriers_ev": {"electrons": 1.895, "holes": 3.456}, "r2scan_gap_at_one_k_point_ev": 1.859, "largest_force_left_ev_angstrom": 0.14, "structure_from_learned_potential": {"lattice_angstrom": [[9.228, 5.328, 0.0], [-9.228, 5.328, 0.0], [0.0, 0.0, 46.111]], "sites_fractional": [["Si", 0.9985, 0.5001, 0.5927], ["Si", 0.1642, 0.8337, 0.5924], ["Si", 0.9954, 0.9929, 0.5962], ["Si", 0.1656, 0.3338, 0.5937], ["Si", 0.3282, 0.6668, 0.5919], ["Si", 0.336, 0.1647, 0.5948], ["Si", 0.498, 0.5042, 0.595], ["Si", 0.6653, 0.834, 0.594], ["Si", 0.496, 0.0028, 0.5941], ["Si", 0.6692, 0.3383, 0.5947], ["Si", 0.8344, 0.6671, 0.5931], ["Si", 0.8302, 0.1662, 0.5949], ["C", 0.1635, 0.6662, 0.5792], ["C", 0.3313, 0.9995, 0.5795], ["C", 0.1657, 0.164, 0.5828], ["C", 0.3317, 0.5009, 0.5798], ["C", 0.4979, 0.8352, 0.581], ["C", 0.4996, 0.336, 0.5819], ["C", 0.6667, 0.6674, 0.5808], ["C", 0.8333, 0.0015, 0.5815], ["C", 0.6653, 0.168, 0.5813], ["C", 0.8337, 0.501, 0.5795], ["C", 0.9984, 0.8331, 0.5796], ["C", 0.9971, 0.3318, 0.5809], ["Si", 0.1658, 0.6665, 0.5389], ["Si", 0.3331, 0.0001, 0.5392], ["Si", 0.1664, 0.1657, 0.5406], ["Si", 0.3333, 0.5, 0.5394], ["Si", 0.4998, 0.834, 0.5397], ["Si", 0.4999, 0.334, 0.5403], ["Si", 0.6666, 0.6666, 0.5398], ["Si", 0.8337, 0.0004, 0.5402], ["Si", 0.6665, 0.1669, 0.54], ["Si", 0.8333, 0.5002, 0.5392], ["Si", 0.9995, 0.8335, 0.5393], ["Si", 0.9991, 0.3327, 0.5397], ["C", 0.1667, 0.5, 0.5262], ["C", 0.3333, 0.8333, 0.5262], ["C", 0.1667, 1.0, 0.5262], ["C", 0.3333, 0.3333, 0.5262], ["C", 0.5, 0.6667, 0.5262], ["C", 0.5, 0.1667, 0.5262], ["C", 0.6667, 0.5, 0.5262], ["C", 0.8333, 0.8333, 0.5262], ["C", 0.6667, 1.0, 0.5262], ["C", 0.8333, 0.3333, 0.5262], ["C", 0.0, 0.6667, 0.5262], ["C", 0.0, 0.1667, 0.5262], ["Si", 0.1667, 0.5, 0.4851], ["Si", 0.3333, 0.8333, 0.4851], ["Si", 0.1667, 1.0, 0.4851], ["Si", 0.3333, 0.3333, 0.4851], ["Si", 0.5, 0.6667, 0.4851], ["Si", 0.5, 0.1667, 0.4851], ["Si", 0.6667, 0.5, 0.4851], ["Si", 0.8333, 0.8333, 0.4851], ["Si", 0.6667, 1.0, 0.4851], ["Si", 0.8333, 0.3333, 0.4851], ["Si", 0.0, 0.6667, 0.4851], ["Si", 0.0, 0.1667, 0.4851], ["C", 0.1667, 0.6667, 0.4714], ["C", 0.3333, 0.0, 0.4714], ["C", 0.1667, 0.1667, 0.4714], ["C", 0.3333, 0.5, 0.4714], ["C", 0.5, 0.8333, 0.4714], ["C", 0.5, 0.3333, 0.4714], ["C", 0.6667, 0.6667, 0.4714], ["C", 0.8333, 0.0, 0.4714], ["C", 0.6667, 0.1667, 0.4714], ["C", 0.8333, 0.5, 0.4714], ["C", 0.0, 0.8333, 0.4714], ["C", 0.0, 0.3333, 0.4714], ["Si", 0.1667, 0.6667, 0.4305], ["Si", 0.3333, 0.0, 0.4305], ["Si", 0.1667, 0.1667, 0.4305], ["Si", 0.3333, 0.5, 0.4305], ["Si", 0.5, 0.8333, 0.4305], ["Si", 0.5, 0.3333, 0.4305], ["Si", 0.6667, 0.6667, 0.4305], ["Si", 0.8333, 0.0, 0.4305], ["Si", 0.6667, 0.1667, 0.4305], ["Si", 0.8333, 0.5, 0.4305], ["Si", 0.0, 0.8333, 0.4305], ["Si", 0.0, 0.3333, 0.4305], ["C", 1.0, 0.5, 0.417], ["C", 0.1667, 0.8333, 0.417], ["C", 0.0, 0.0, 0.417], ["C", 0.1667, 0.3333, 0.417], ["C", 0.3333, 0.6667, 0.417], ["C", 0.3333, 0.1667, 0.417], ["C", 0.5, 0.5, 0.417], ["C", 0.6667, 0.8333, 0.417], ["C", 0.5, 1.0, 0.417], ["C", 0.6667, 0.3333, 0.417], ["C", 0.8333, 0.6667, 0.417], ["C", 0.8333, 0.1667, 0.417], ["Si", 1.0, 0.5, 0.3759], ["Si", 0.1667, 0.8333, 0.3759], ["Si", 0.0, 0.0, 0.3759], ["Si", 0.1667, 0.3333, 0.3759], ["Si", 0.3333, 0.6667, 0.3759], ["Si", 0.3333, 0.1667, 0.3759], ["Si", 0.5, 0.5, 0.3759], ["Si", 0.6667, 0.8333, 0.3759], ["Si", 0.5, 1.0, 0.3759], ["Si", 0.6667, 0.3333, 0.3759], ["Si", 0.8333, 0.6667, 0.3759], ["Si", 0.8333, 0.1667, 0.3759], ["C", 0.1667, 0.6667, 0.3622], ["C", 0.3333, 0.0, 0.3622], ["C", 0.1667, 0.1667, 0.3622], ["C", 0.3333, 0.5, 0.3622], ["C", 0.5, 0.8333, 0.3622], ["C", 0.5, 0.3333, 0.3622], ["C", 0.6667, 0.6667, 0.3622], ["C", 0.8333, 0.0, 0.3622], ["C", 0.6667, 0.1667, 0.3622], ["C", 0.8333, 0.5, 0.3622], ["C", 0.0, 0.8333, 0.3622], ["C", 0.0, 0.3333, 0.3622], ["H", 0.1667, 0.6667, 0.339], ["H", 0.3333, 0.0, 0.339], ["H", 0.1667, 0.1667, 0.339], ["H", 0.3333, 0.5, 0.339], ["H", 0.5, 0.8333, 0.339], ["H", 0.5, 0.3333, 0.339], ["H", 0.6667, 0.6667, 0.339], ["H", 0.8333, 0.0, 0.339], ["H", 0.6667, 0.1667, 0.339], ["H", 0.8333, 0.5, 0.339], ["H", 0.0, 0.8333, 0.339], ["H", 0.0, 0.3333, 0.339], ["Si", 0.0017, 0.5009, 0.0003], ["Si", 0.1645, 0.8296, 0.9976], ["Si", 0.0057, 0.0078, 0.0011], ["Si", 0.1692, 0.3373, 0.0008], ["Si", 0.3343, 0.6659, 0.9995], ["Si", 0.3326, 0.1688, 0.9991], ["Si", 0.4997, 0.5076, 0.998], ["Si", 0.6706, 0.8419, 0.0007], ["Si", 0.5006, 0.0018, 0.9991], ["Si", 0.6659, 0.3415, 0.9997], ["Si", 0.8356, 0.6823, 0.9971], ["Si", 0.8376, 0.1767, 0.0018], ["C", 0.1675, 0.6669, 0.0131], ["C", 0.3324, 0.9997, 0.0119], ["C", 0.1687, 0.1707, 0.0147], ["C", 0.3347, 0.5025, 0.0142], ["C", 0.5012, 0.8357, 0.0134], ["C", 0.4993, 0.3385, 0.0127], ["C", 0.6679, 0.6726, 0.0129], ["C", 0.8372, 0.0073, 0.0139], ["C", 0.6666, 0.1723, 0.0132], ["C", 0.8363, 0.5093, 0.0116], ["C", 0.0034, 0.8389, 0.013], ["C", 0.0031, 0.339, 0.0149], ["Si", 0.1668, 0.6666, 0.0542], ["Si", 0.3327, 0.9995, 0.0536], ["Si", 0.1672, 0.1671, 0.0549], ["Si", 0.3339, 0.5004, 0.0545], ["Si", 0.5, 0.8333, 0.0544], ["Si", 0.4995, 0.3343, 0.054], ["Si", 0.6668, 0.6673, 0.054], ["Si", 0.8341, 0.0011, 0.0549], ["Si", 0.6661, 0.1677, 0.0544], ["Si", 0.834, 0.5024, 0.0538], ["Si", 0.0008, 0.834, 0.0541], ["Si", 0.0009, 0.3347, 0.0552], ["C", 0.1667, 0.5, 0.0681], ["C", 0.3333, 0.8333, 0.0681], ["C", 0.1667, 1.0, 0.0681], ["C", 0.3333, 0.3333, 0.0681], ["C", 0.5, 0.6667, 0.0681], ["C", 0.5, 0.1667, 0.0681], ["C", 0.6667, 0.5, 0.0681], ["C", 0.8333, 0.8333, 0.0681], ["C", 0.6667, 1.0, 0.0681], ["C", 0.8333, 0.3333, 0.0681], ["C", 0.0, 0.6667, 0.0681], ["C", 0.0, 0.1667, 0.0681], ["Si", 0.1667, 0.5, 0.1092], ["Si", 0.3333, 0.8333, 0.1092], ["Si", 0.1667, 1.0, 0.1092], ["Si", 0.3333, 0.3333, 0.1092], ["Si", 0.5, 0.6667, 0.1092], ["Si", 0.5, 0.1667, 0.1092], ["Si", 0.6667, 0.5, 0.1092], ["Si", 0.8333, 0.8333, 0.1092], ["Si", 0.6667, 1.0, 0.1092], ["Si", 0.8333, 0.3333, 0.1092], ["Si", 0.0, 0.6667, 0.1092], ["Si", 0.0, 0.1667, 0.1092], ["C", 0.1667, 0.6667, 0.1229], ["C", 0.3333, 0.0, 0.1229], ["C", 0.1667, 0.1667, 0.1229], ["C", 0.3333, 0.5, 0.1229], ["C", 0.5, 0.8333, 0.1229], ["C", 0.5, 0.3333, 0.1229], ["C", 0.6667, 0.6667, 0.1229], ["C", 0.8333, 0.0, 0.1229], ["C", 0.6667, 0.1667, 0.1229], ["C", 0.8333, 0.5, 0.1229], ["C", 0.0, 0.8333, 0.1229], ["C", 0.0, 0.3333, 0.1229], ["Si", 0.1667, 0.6667, 0.1638], ["Si", 0.3333, 0.0, 0.1638], ["Si", 0.1667, 0.1667, 0.1638], ["Si", 0.3333, 0.5, 0.1638], ["Si", 0.5, 0.8333, 0.1638], ["Si", 0.5, 0.3333, 0.1638], ["Si", 0.6667, 0.6667, 0.1638], ["Si", 0.8333, 0.0, 0.1638], ["Si", 0.6667, 0.1667, 0.1638], ["Si", 0.8333, 0.5, 0.1638], ["Si", 0.0, 0.8333, 0.1638], ["Si", 0.0, 0.3333, 0.1638], ["C", 1.0, 0.5, 0.1773], ["C", 0.1667, 0.8333, 0.1773], ["C", 0.0, 0.0, 0.1773], ["C", 0.1667, 0.3333, 0.1773], ["C", 0.3333, 0.6667, 0.1773], ["C", 0.3333, 0.1667, 0.1773], ["C", 0.5, 0.5, 0.1773], ["C", 0.6667, 0.8333, 0.1773], ["C", 0.5, 1.0, 0.1773], ["C", 0.6667, 0.3333, 0.1773], ["C", 0.8333, 0.6667, 0.1773], ["C", 0.8333, 0.1667, 0.1773], ["Si", 1.0, 0.5, 0.2184], ["Si", 0.1667, 0.8333, 0.2184], ["Si", 0.0, 0.0, 0.2184], ["Si", 0.1667, 0.3333, 0.2184], ["Si", 0.3333, 0.6667, 0.2184], ["Si", 0.3333, 0.1667, 0.2184], ["Si", 0.5, 0.5, 0.2184], ["Si", 0.6667, 0.8333, 0.2184], ["Si", 0.5, 1.0, 0.2184], ["Si", 0.6667, 0.3333, 0.2184], ["Si", 0.8333, 0.6667, 0.2184], ["Si", 0.8333, 0.1667, 0.2184], ["C", 0.1667, 0.6667, 0.2321], ["C", 0.3333, 0.0, 0.2321], ["C", 0.1667, 0.1667, 0.2321], ["C", 0.3333, 0.5, 0.2321], ["C", 0.5, 0.8333, 0.2321], ["C", 0.5, 0.3333, 0.2321], ["C", 0.6667, 0.6667, 0.2321], ["C", 0.8333, 0.0, 0.2321], ["C", 0.6667, 0.1667, 0.2321], ["C", 0.8333, 0.5, 0.2321], ["C", 0.0, 0.8333, 0.2321], ["C", 0.0, 0.3333, 0.2321], ["H", 0.1667, 0.6667, 0.2553], ["H", 0.3333, 0.0, 0.2553], ["H", 0.1667, 0.1667, 0.2553], ["H", 0.3333, 0.5, 0.2553], ["H", 0.5, 0.8333, 0.2553], ["H", 0.5, 0.3333, 0.2553], ["H", 0.6667, 0.6667, 0.2553], ["H", 0.8333, 0.0, 0.2553], ["H", 0.6667, 0.1667, 0.2553], ["H", 0.8333, 0.5, 0.2553], ["H", 0.0, 0.8333, 0.2553], ["H", 0.0, 0.3333, 0.2553], ["O", 0.0015, 0.5144, 0.6291], ["O", 0.6222, 0.0206, 0.9086], ["B", 0.4555, 0.5695, 0.8192], ["Al", 0.6354, 0.9556, 0.7476], ["B", 0.4998, 0.2493, 0.8939], ["O", 0.3632, 0.444, 0.8315], ["O", 0.9145, 0.734, 0.7259], ["O", 0.011, 0.6684, 0.6695], ["B", 0.2502, 0.6827, 0.887], ["O", 0.1069, 0.9358, 0.6808], ["O", 0.1934, 0.21, 0.9128], ["O", 0.5594, 0.206, 0.7896], ["Al", 0.8729, 0.346, 0.8503], ["O", 0.6934, 0.8729, 0.9645], ["B", 0.3193, 0.2974, 0.8274], ["O", 0.0082, 0.0196, 0.9642], ["O", 0.2286, 0.8884, 0.7304], ["O", 0.3475, 0.468, 0.9101], ["B", 0.7965, 0.0332, 0.7066], ["O", 0.9952, 0.4771, 0.9626], ["O", 0.2596, 0.4674, 0.6725], ["O", 0.3722, 0.8052, 0.8712], ["O", 0.0057, 0.0849, 0.8568], ["O", 0.4017, 0.0625, 0.674], ["O", 0.854, 0.3192, 0.9241], ["B", 0.5511, 0.6884, 0.7708], ["O", 0.4285, 0.9747, 0.8315], ["Al", 0.691, 0.8385, 0.6647], ["O", 0.7327, 0.4997, 0.9208], ["O", 0.9781, 0.957, 0.6305], ["O", 0.8387, 0.7237, 0.9628], ["Al", 0.8283, 0.8736, 0.7834], ["O", 0.6668, 0.3571, 0.9647], ["O", 0.2465, 0.6928, 0.9152], ["O", 0.3067, 0.6606, 0.628], ["O", 0.1778, 0.209, 0.82], ["O", 0.2089, 0.6526, 0.7579], ["O", 0.6264, 0.516, 0.7176], ["B", 0.791, 0.1511, 0.6591], ["Al", 0.8371, 0.5044, 0.6477], ["O", 0.5706, 0.2505, 0.9199], ["Al", 0.5473, 0.8581, 0.888], ["O", 0.7766, 0.4885, 0.6848], ["O", 0.4946, 0.0008, 0.7601], ["Al", 0.1694, 0.1803, 0.9493], ["O", 0.2213, 0.734, 0.8287], ["B", 0.1877, 0.3409, 0.6575], ["O", 0.782, 0.011, 0.7726], ["B", 0.7038, 0.2582, 0.7968], ["O", 0.9998, 0.5162, 0.7239], ["Al", 0.9352, 0.6183, 0.7045], ["B", 0.8457, 0.5142, 0.9026], ["O", 0.8261, 0.1692, 0.631], ["B", 0.8995, 0.3294, 0.9508], ["O", 0.8019, 0.7767, 0.6778], ["Al", 0.7456, 0.7176, 0.7216], ["O", 0.8472, 0.6616, 0.629], ["O", 0.7764, 0.0286, 0.6742], ["B", 0.047, 0.1677, 0.833], ["Al", 0.711, 0.2124, 0.8986], ["O", 0.5093, 0.9939, 0.9642], ["O", 0.7166, 0.8894, 0.718], ["B", 0.4138, 0.0782, 0.6448], ["O", 0.4507, 0.8583, 0.7141], ["Al", 0.3518, 0.8291, 0.7473], ["B", 0.6551, 0.3773, 0.9363], ["Al", 0.5854, 0.9218, 0.942], ["O", 0.1597, 0.8232, 0.6278], ["Al", 0.16, 0.9828, 0.755], ["O", 0.4962, 0.7408, 0.6744], ["O", 0.499, 0.7752, 0.7608], ["B", 0.4551, 0.0922, 0.7742], ["Al", 0.9641, 0.8174, 0.6545], ["O", 0.7265, 0.1129, 0.7195], ["Al", 0.8496, 0.8765, 0.9453], ["O", 0.4977, 0.5253, 0.9631], ["O", 0.4798, 0.5778, 0.7895], ["O", 0.3322, 0.6562, 0.9645], ["O", 0.8296, 0.1917, 0.8731], ["O", 0.1426, 0.7928, 0.9631], ["Al", 0.0977, 0.6554, 0.9378], ["O", 0.4878, 0.523, 0.6299], ["O", 0.2804, 0.7664, 0.6777], ["B", 0.0489, 0.1569, 0.7371], ["O", 0.8074, 0.2818, 0.7779], ["O", 0.7707, 0.2455, 0.676], ["Al", 0.5104, 0.1673, 0.8357], ["O", 0.8513, 0.2044, 0.9666], ["O", 0.0049, 0.4938, 0.8295], ["O", 0.9997, 0.9283, 0.7722], ["O", 0.4147, 0.2528, 0.8294], ["O", 0.5207, 0.6938, 0.8361], ["O", 0.6931, 0.3601, 0.6293], ["B", 0.3173, 0.3313, 0.905], ["Al", 0.9084, 0.1958, 0.7833], ["B", 0.6682, 0.4274, 0.7063], ["O", 0.3546, 0.1493, 0.6299], ["O", 0.1635, 0.326, 0.9658], ["O", 0.1558, 0.5757, 0.8696], ["O", 0.6557, 0.8318, 0.6286], ["Al", 0.1579, 0.6765, 0.6467], ["O", 0.6452, 0.29, 0.7151], ["Al", 0.2592, 0.9205, 0.6924], ["O", 0.1415, 0.2101, 0.6681], ["B", 0.6622, 0.8052, 0.8379], ["B", 0.7118, 0.2192, 0.704], ["O", 0.8511, 0.9513, 0.9122], ["B", 0.125, 0.5992, 0.8417], ["B", 0.3417, 0.8436, 0.8422], ["O", 0.952, 0.0998, 0.7122], ["O", 0.8083, 0.4191, 0.8789], ["O", 0.5433, 0.1827, 0.8738], ["O", 0.4853, 0.0178, 0.6297], ["Al", 0.8632, 0.0421, 0.8798], ["O", 0.7639, 0.8304, 0.8183], ["O", 0.1579, 0.1216, 0.7302], ["B", 0.0987, 0.5781, 0.7426], ["O", 0.3199, 0.0659, 0.7742], ["O", 0.3124, 0.1659, 0.9644], ["O", 0.0447, 0.2407, 0.7571], ["Al", 0.4104, 0.5877, 0.939], ["O", 0.7122, 0.2682, 0.8267], ["B", 0.4116, 0.7872, 0.689], ["Al", 0.0959, 0.0828, 0.6931], ["O", 0.9785, 0.6224, 0.9091], ["O", 0.167, 0.3532, 0.6282], ["O", 0.6906, 0.7239, 0.7606], ["O", 0.5216, 0.759, 0.9199], ["O", 0.6869, 0.8931, 0.8624], ["O", 0.9552, 0.2081, 0.8193], ["Al", 0.3958, 0.5881, 0.65], ["O", 0.419, 0.3092, 0.8894]]}, "structure_after_r2scan": {"lattice_angstrom": [[9.228, 5.328, 0.0], [-9.228, 5.328, 0.0], [0.0, 0.0, 46.111]], "sites_fractional": [["Si", 0.9984, 0.4974, 0.5926], ["Si", 0.1638, 0.832, 0.5926], ["Si", 0.9955, 0.9912, 0.5964], ["Si", 0.165, 0.3313, 0.594], ["Si", 0.3287, 0.6651, 0.5917], ["Si", 0.3363, 0.1631, 0.5951], ["Si", 0.4979, 0.5014, 0.595], ["Si", 0.6652, 0.8315, 0.5939], ["Si", 0.4965, 0.0009, 0.5941], ["Si", 0.6688, 0.3357, 0.5947], ["Si", 0.8339, 0.6645, 0.593], ["Si", 0.8302, 0.1637, 0.5947], ["C", 0.1637, 0.6649, 0.5794], ["C", 0.331, 0.9976, 0.5798], ["C", 0.1658, 0.1625, 0.5831], ["C", 0.3311, 0.4985, 0.5801], ["C", 0.4981, 0.8335, 0.581], ["C", 0.4996, 0.3339, 0.5819], ["C", 0.6664, 0.6651, 0.5808], ["C", 0.8332, 0.9993, 0.5815], ["C", 0.6654, 0.166, 0.5813], ["C", 0.8335, 0.4988, 0.5796], ["C", 0.9983, 0.8314, 0.5798], ["C", 0.9973, 0.3297, 0.581], ["Si", 0.1658, 0.6663, 0.5389], ["Si", 0.3329, 0.9997, 0.5394], ["Si", 0.1664, 0.1653, 0.5407], ["Si", 0.3331, 0.4994, 0.5394], ["Si", 0.4998, 0.8338, 0.5397], ["Si", 0.4999, 0.3336, 0.5403], ["Si", 0.6667, 0.6661, 0.5398], ["Si", 0.8337, 0.0, 0.5402], ["Si", 0.6665, 0.1665, 0.54], ["Si", 0.8333, 0.4998, 0.5392], ["Si", 0.9996, 0.8333, 0.5394], ["Si", 0.9991, 0.3323, 0.5397], ["C", 0.1667, 0.5, 0.5262], ["C", 0.3333, 0.8333, 0.5262], ["C", 0.1667, 1.0, 0.5262], ["C", 0.3333, 0.3333, 0.5262], ["C", 0.5, 0.6667, 0.5262], ["C", 0.5, 0.1667, 0.5262], ["C", 0.6667, 0.5, 0.5262], ["C", 0.8333, 0.8333, 0.5262], ["C", 0.6667, 1.0, 0.5262], ["C", 0.8333, 0.3333, 0.5262], ["C", 0.0, 0.6667, 0.5262], ["C", 0.0, 0.1667, 0.5262], ["Si", 0.1667, 0.5, 0.4851], ["Si", 0.3333, 0.8333, 0.4851], ["Si", 0.1667, 1.0, 0.4851], ["Si", 0.3333, 0.3333, 0.4851], ["Si", 0.5, 0.6667, 0.4851], ["Si", 0.5, 0.1667, 0.4851], ["Si", 0.6667, 0.5, 0.4851], ["Si", 0.8333, 0.8333, 0.4851], ["Si", 0.6667, 1.0, 0.4851], ["Si", 0.8333, 0.3333, 0.4851], ["Si", 0.0, 0.6667, 0.4851], ["Si", 0.0, 0.1667, 0.4851], ["C", 0.1667, 0.6667, 0.4714], ["C", 0.3333, 0.0, 0.4714], ["C", 0.1667, 0.1667, 0.4714], ["C", 0.3333, 0.5, 0.4714], ["C", 0.5, 0.8333, 0.4714], ["C", 0.5, 0.3333, 0.4714], ["C", 0.6667, 0.6667, 0.4714], ["C", 0.8333, 0.0, 0.4714], ["C", 0.6667, 0.1667, 0.4714], ["C", 0.8333, 0.5, 0.4714], ["C", 0.0, 0.8333, 0.4714], ["C", 0.0, 0.3333, 0.4714], ["Si", 0.1667, 0.6667, 0.4305], ["Si", 0.3333, 0.0, 0.4305], ["Si", 0.1667, 0.1667, 0.4305], ["Si", 0.3333, 0.5, 0.4305], ["Si", 0.5, 0.8333, 0.4305], ["Si", 0.5, 0.3333, 0.4305], ["Si", 0.6667, 0.6667, 0.4305], ["Si", 0.8333, 0.0, 0.4305], ["Si", 0.6667, 0.1667, 0.4305], ["Si", 0.8333, 0.5, 0.4305], ["Si", 0.0, 0.8333, 0.4305], ["Si", 0.0, 0.3333, 0.4305], ["C", 1.0, 0.5, 0.417], ["C", 0.1667, 0.8333, 0.417], ["C", 0.0, 0.0, 0.417], ["C", 0.1667, 0.3333, 0.417], ["C", 0.3333, 0.6667, 0.417], ["C", 0.3333, 0.1667, 0.417], ["C", 0.5, 0.5, 0.417], ["C", 0.6667, 0.8333, 0.417], ["C", 0.5, 1.0, 0.417], ["C", 0.6667, 0.3333, 0.417], ["C", 0.8333, 0.6667, 0.417], ["C", 0.8333, 0.1667, 0.417], ["Si", 1.0, 0.5, 0.3759], ["Si", 0.1667, 0.8333, 0.3759], ["Si", 0.0, 0.0, 0.3759], ["Si", 0.1667, 0.3333, 0.3759], ["Si", 0.3333, 0.6667, 0.3759], ["Si", 0.3333, 0.1667, 0.3759], ["Si", 0.5, 0.5, 0.3759], ["Si", 0.6667, 0.8333, 0.3759], ["Si", 0.5, 1.0, 0.3759], ["Si", 0.6667, 0.3333, 0.3759], ["Si", 0.8333, 0.6667, 0.3759], ["Si", 0.8333, 0.1667, 0.3759], ["C", 0.1667, 0.6667, 0.3622], ["C", 0.3333, 0.0, 0.3622], ["C", 0.1667, 0.1667, 0.3622], ["C", 0.3333, 0.5, 0.3622], ["C", 0.5, 0.8333, 0.3622], ["C", 0.5, 0.3333, 0.3622], ["C", 0.6667, 0.6667, 0.3622], ["C", 0.8333, 0.0, 0.3622], ["C", 0.6667, 0.1667, 0.3622], ["C", 0.8333, 0.5, 0.3622], ["C", 0.0, 0.8333, 0.3622], ["C", 0.0, 0.3333, 0.3622], ["H", 0.1667, 0.6667, 0.339], ["H", 0.3333, 0.0, 0.339], ["H", 0.1667, 0.1667, 0.339], ["H", 0.3333, 0.5, 0.339], ["H", 0.5, 0.8333, 0.339], ["H", 0.5, 0.3333, 0.339], ["H", 0.6667, 0.6667, 0.339], ["H", 0.8333, 0.0, 0.339], ["H", 0.6667, 0.1667, 0.339], ["H", 0.8333, 0.5, 0.339], ["H", 0.0, 0.8333, 0.339], ["H", 0.0, 0.3333, 0.339], ["Si", 0.0005, 0.4975, 0.0002], ["Si", 0.1635, 0.8271, 0.998], ["Si", 0.0025, 0.0031, 0.0017], ["Si", 0.1691, 0.3349, 0.0009], ["Si", 0.3415, 0.6672, 0.0001], ["Si", 0.3312, 0.1648, 0.9997], ["Si", 0.5006, 0.5002, 0.9995], ["Si", 0.669, 0.8375, 0.0014], ["Si", 0.4992, 0.9982, 0.9996], ["Si", 0.6651, 0.336, 0.0004], ["Si", 0.8342, 0.6777, 0.9977], ["Si", 0.8367, 0.1728, 0.0021], ["C", 0.1696, 0.6641, 0.0123], ["C", 0.3312, 0.9969, 0.0123], ["C", 0.1671, 0.1679, 0.0147], ["C", 0.3351, 0.5003, 0.0141], ["C", 0.5023, 0.8348, 0.0145], ["C", 0.499, 0.333, 0.0135], ["C", 0.6668, 0.6686, 0.0135], ["C", 0.8354, 0.0037, 0.0141], ["C", 0.6662, 0.1686, 0.0134], ["C", 0.8357, 0.5058, 0.0117], ["C", 0.0025, 0.8356, 0.0134], ["C", 0.0032, 0.3365, 0.0149], ["Si", 0.1673, 0.6659, 0.054], ["Si", 0.3324, 0.999, 0.0538], ["Si", 0.1668, 0.1667, 0.055], ["Si", 0.3337, 0.5001, 0.0546], ["Si", 0.5002, 0.8332, 0.0548], ["Si", 0.4994, 0.333, 0.0543], ["Si", 0.6666, 0.6667, 0.0543], ["Si", 0.8336, 0.0006, 0.055], ["Si", 0.6659, 0.1667, 0.0544], ["Si", 0.8339, 0.5018, 0.0538], ["Si", 0.0007, 0.8336, 0.0542], ["Si", 0.001, 0.3344, 0.0552], ["C", 0.1667, 0.5, 0.0681], ["C", 0.3333, 0.8333, 0.0681], ["C", 0.1667, 1.0, 0.0681], ["C", 0.3333, 0.3333, 0.0681], ["C", 0.5, 0.6667, 0.0681], ["C", 0.5, 0.1667, 0.0681], ["C", 0.6667, 0.5, 0.0681], ["C", 0.8333, 0.8333, 0.0681], ["C", 0.6667, 1.0, 0.0681], ["C", 0.8333, 0.3333, 0.0681], ["C", 0.0, 0.6667, 0.0681], ["C", 0.0, 0.1667, 0.0681], ["Si", 0.1667, 0.5, 0.1092], ["Si", 0.3333, 0.8333, 0.1092], ["Si", 0.1667, 1.0, 0.1092], ["Si", 0.3333, 0.3333, 0.1092], ["Si", 0.5, 0.6667, 0.1092], ["Si", 0.5, 0.1667, 0.1092], ["Si", 0.6667, 0.5, 0.1092], ["Si", 0.8333, 0.8333, 0.1092], ["Si", 0.6667, 1.0, 0.1092], ["Si", 0.8333, 0.3333, 0.1092], ["Si", 0.0, 0.6667, 0.1092], ["Si", 0.0, 0.1667, 0.1092], ["C", 0.1667, 0.6667, 0.1229], ["C", 0.3333, 0.0, 0.1229], ["C", 0.1667, 0.1667, 0.1229], ["C", 0.3333, 0.5, 0.1229], ["C", 0.5, 0.8333, 0.1229], ["C", 0.5, 0.3333, 0.1229], ["C", 0.6667, 0.6667, 0.1229], ["C", 0.8333, 0.0, 0.1229], ["C", 0.6667, 0.1667, 0.1229], ["C", 0.8333, 0.5, 0.1229], ["C", 0.0, 0.8333, 0.1229], ["C", 0.0, 0.3333, 0.1229], ["Si", 0.1667, 0.6667, 0.1638], ["Si", 0.3333, 0.0, 0.1638], ["Si", 0.1667, 0.1667, 0.1638], ["Si", 0.3333, 0.5, 0.1638], ["Si", 0.5, 0.8333, 0.1638], ["Si", 0.5, 0.3333, 0.1638], ["Si", 0.6667, 0.6667, 0.1638], ["Si", 0.8333, 0.0, 0.1638], ["Si", 0.6667, 0.1667, 0.1638], ["Si", 0.8333, 0.5, 0.1638], ["Si", 0.0, 0.8333, 0.1638], ["Si", 0.0, 0.3333, 0.1638], ["C", 1.0, 0.5, 0.1773], ["C", 0.1667, 0.8333, 0.1773], ["C", 0.0, 0.0, 0.1773], ["C", 0.1667, 0.3333, 0.1773], ["C", 0.3333, 0.6667, 0.1773], ["C", 0.3333, 0.1667, 0.1773], ["C", 0.5, 0.5, 0.1773], ["C", 0.6667, 0.8333, 0.1773], ["C", 0.5, 1.0, 0.1773], ["C", 0.6667, 0.3333, 0.1773], ["C", 0.8333, 0.6667, 0.1773], ["C", 0.8333, 0.1667, 0.1773], ["Si", 1.0, 0.5, 0.2184], ["Si", 0.1667, 0.8333, 0.2184], ["Si", 0.0, 0.0, 0.2184], ["Si", 0.1667, 0.3333, 0.2184], ["Si", 0.3333, 0.6667, 0.2184], ["Si", 0.3333, 0.1667, 0.2184], ["Si", 0.5, 0.5, 0.2184], ["Si", 0.6667, 0.8333, 0.2184], ["Si", 0.5, 1.0, 0.2184], ["Si", 0.6667, 0.3333, 0.2184], ["Si", 0.8333, 0.6667, 0.2184], ["Si", 0.8333, 0.1667, 0.2184], ["C", 0.1667, 0.6667, 0.2321], ["C", 0.3333, 0.0, 0.2321], ["C", 0.1667, 0.1667, 0.2321], ["C", 0.3333, 0.5, 0.2321], ["C", 0.5, 0.8333, 0.2321], ["C", 0.5, 0.3333, 0.2321], ["C", 0.6667, 0.6667, 0.2321], ["C", 0.8333, 0.0, 0.2321], ["C", 0.6667, 0.1667, 0.2321], ["C", 0.8333, 0.5, 0.2321], ["C", 0.0, 0.8333, 0.2321], ["C", 0.0, 0.3333, 0.2321], ["H", 0.1667, 0.6667, 0.2553], ["H", 0.3333, 0.0, 0.2553], ["H", 0.1667, 0.1667, 0.2553], ["H", 0.3333, 0.5, 0.2553], ["H", 0.5, 0.8333, 0.2553], ["H", 0.5, 0.3333, 0.2553], ["H", 0.6667, 0.6667, 0.2553], ["H", 0.8333, 0.0, 0.2553], ["H", 0.6667, 0.1667, 0.2553], ["H", 0.8333, 0.5, 0.2553], ["H", 0.0, 0.8333, 0.2553], ["H", 0.0, 0.3333, 0.2553], ["O", 0.0018, 0.5102, 0.6292], ["O", 0.6017, 0.9761, 0.9127], ["B", 0.488, 0.5406, 0.8187], ["Al", 0.6314, 0.9385, 0.7461], ["B", 0.4919, 0.2129, 0.8956], ["O", 0.4484, 0.4081, 0.8283], ["O", 0.9131, 0.7202, 0.7263], ["O", 0.0137, 0.6623, 0.6695], ["B", 0.2517, 0.6643, 0.8906], ["O", 0.1103, 0.929, 0.6805], ["O", 0.1768, 0.1793, 0.9136], ["O", 0.5543, 0.179, 0.7926], ["Al", 0.8582, 0.3243, 0.8552], ["O", 0.6821, 0.8587, 0.9651], ["B", 0.3362, 0.2643, 0.8295], ["O", 0.9999, 0.0134, 0.965], ["O", 0.2291, 0.8763, 0.7297], ["O", 0.3449, 0.4324, 0.9114], ["B", 0.7968, 0.0224, 0.7057], ["O", 0.9909, 0.4727, 0.9621], ["O", 0.261, 0.4691, 0.6723], ["O", 0.3784, 0.7707, 0.8736], ["O", 0.0206, 0.0742, 0.8584], ["O", 0.4046, 0.0592, 0.6742], ["O", 0.8425, 0.3052, 0.9243], ["B", 0.5502, 0.6741, 0.77], ["O", 0.4344, 0.9291, 0.8326], ["Al", 0.6959, 0.8302, 0.664], ["O", 0.7144, 0.4787, 0.9208], ["O", 0.9795, 0.9557, 0.631], ["O", 0.8362, 0.7171, 0.9635], ["Al", 0.8302, 0.8623, 0.7828], ["O", 0.6653, 0.3446, 0.9652], ["O", 0.2409, 0.6912, 0.918], ["O", 0.3078, 0.6585, 0.6279], ["O", 0.2005, 0.245, 0.8257], ["O", 0.2066, 0.6386, 0.7572], ["O", 0.6257, 0.5048, 0.7168], ["B", 0.7922, 0.1434, 0.6586], ["Al", 0.8373, 0.4996, 0.6471], ["O", 0.5644, 0.2242, 0.9219], ["Al", 0.5593, 0.828, 0.8899], ["O", 0.7788, 0.4792, 0.6844], ["O", 0.4927, 0.9835, 0.7604], ["Al", 0.1624, 0.1699, 0.9505], ["O", 0.2276, 0.6855, 0.8314], ["B", 0.1909, 0.3401, 0.6578], ["O", 0.7765, 0.9922, 0.771], ["B", 0.6993, 0.231, 0.7999], ["O", 0.9998, 0.504, 0.7227], ["Al", 0.937, 0.61, 0.704], ["B", 0.8306, 0.5025, 0.9022], ["O", 0.8279, 0.1648, 0.6308], ["B", 0.8961, 0.3236, 0.9507], ["O", 0.8076, 0.77, 0.6775], ["Al", 0.7462, 0.7068, 0.7207], ["O", 0.8485, 0.6577, 0.629], ["O", 0.7774, 0.0202, 0.6735], ["B", 0.0587, 0.1531, 0.8339], ["Al", 0.6938, 0.1637, 0.904], ["O", 0.4985, 0.9784, 0.9651], ["O", 0.7166, 0.8774, 0.7168], ["B", 0.4159, 0.076, 0.6449], ["O", 0.4543, 0.8525, 0.7136], ["Al", 0.3504, 0.8146, 0.7466], ["B", 0.6472, 0.3574, 0.9369], ["Al", 0.5281, 0.8559, 0.9456], ["O", 0.1558, 0.8191, 0.6283], ["Al", 0.1606, 0.9715, 0.7541], ["O", 0.5001, 0.7354, 0.6743], ["O", 0.495, 0.7569, 0.759], ["B", 0.4535, 0.0745, 0.7748], ["Al", 0.9717, 0.8135, 0.6532], ["O", 0.7278, 0.1025, 0.7192], ["Al", 0.84, 0.867, 0.9461], ["O", 0.4988, 0.5011, 0.9646], ["O", 0.4808, 0.5689, 0.7897], ["O", 0.3754, 0.6737, 0.9645], ["O", 0.8211, 0.1661, 0.8765], ["O", 0.1375, 0.7878, 0.9636], ["Al", 0.0812, 0.6523, 0.9377], ["O", 0.4871, 0.5169, 0.63], ["O", 0.2841, 0.7616, 0.6774], ["B", 0.0478, 0.1454, 0.7362], ["O", 0.8057, 0.2625, 0.7812], ["O", 0.7732, 0.2371, 0.676], ["Al", 0.5011, 0.1177, 0.8387], ["O", 0.8552, 0.2025, 0.967], ["O", 0.0096, 0.4468, 0.8344], ["O", 0.0028, 0.9188, 0.772], ["O", 0.3666, 0.1588, 0.8338], ["O", 0.54, 0.6549, 0.8385], ["O", 0.6922, 0.3559, 0.6294], ["B", 0.3055, 0.2936, 0.9056], ["Al", 0.9047, 0.1732, 0.7829], ["B", 0.6687, 0.417, 0.7056], ["O", 0.3564, 0.1475, 0.6303], ["O", 0.1698, 0.3265, 0.9657], ["O", 0.1539, 0.5487, 0.8752], ["O", 0.6547, 0.8256, 0.6285], ["Al", 0.1591, 0.672, 0.6462], ["O", 0.6478, 0.2808, 0.715], ["Al", 0.263, 0.9149, 0.6919], ["O", 0.1533, 0.2141, 0.67], ["B", 0.6722, 0.7811, 0.8385], ["B", 0.7131, 0.2091, 0.7037], ["O", 0.8471, 0.9312, 0.9118], ["B", 0.1286, 0.5571, 0.846], ["B", 0.3476, 0.7989, 0.8441], ["O", 0.9517, 0.0868, 0.7113], ["O", 0.8006, 0.4161, 0.8781], ["O", 0.5392, 0.1448, 0.8766], ["O", 0.4858, 0.014, 0.6298], ["Al", 0.8712, 0.0244, 0.8797], ["O", 0.7707, 0.8136, 0.8177], ["O", 0.1576, 0.1104, 0.7298], ["B", 0.0984, 0.563, 0.7415], ["O", 0.3198, 0.0524, 0.7737], ["O", 0.3079, 0.1592, 0.9651], ["O", 0.04, 0.228, 0.756], ["Al", 0.4123, 0.5536, 0.9398], ["O", 0.7044, 0.2329, 0.8298], ["B", 0.4158, 0.7824, 0.6883], ["Al", 0.0986, 0.0755, 0.6922], ["O", 0.9617, 0.6138, 0.9096], ["O", 0.1624, 0.3454, 0.6288], ["O", 0.6905, 0.7109, 0.76], ["O", 0.5161, 0.7159, 0.9195], ["O", 0.6934, 0.871, 0.8625], ["O", 0.9532, 0.1513, 0.8165], ["Al", 0.398, 0.5865, 0.6494], ["O", 0.4031, 0.2629, 0.8907]]}, "definitions": "The barrier for holes is the channel's valence edge less the insulator's, and that for electrons is the insulator's conduction edge less the channel's. By our own rule, the glass's valence edge passes over one filled level for every 20 anions, which in oxides usually puts it 0.2 to 0.7 eV under the highest, and with nitrogen can put it further. Its conduction edge passes over up to as many empty levels that are spread over fewer than ten atoms.", "run_times": ["r²SCAN and HSE06 on the channel's crystal (8 atoms): 8 s on 16 vCPUs (Intel Xeon).", "melt, quench and vibrations of the glass with PET-MAD, 6 runs (130 atoms): 977 to 2,703 s each on 4 vCPUs (AMD EPYC, Intel Xeon).", "r²SCAN relaxation of the glass in the DFT code, 6 runs (130 atoms): 220 to 573 s each on 16 vCPUs (AMD EPYC, Intel Xeon).", "levels of the glass in the DFT code, once with HSE06 and twice with dielectric-dependent PBE0, 6 runs (130 atoms): 246 to 554 s each on 16 vCPUs (AMD EPYC, Intel Xeon).", "melt and quench of the insulator on the channel with PET-MAD, 10 runs (300 atoms): 1,374 to 2,639 s each on 16 vCPUs (AMD EPYC, Intel Xeon).", "r²SCAN relaxation of the stack in the DFT code, 10 runs (396 atoms): 157 to 481 s each on 16 vCPUs (AMD EPYC, Intel Xeon)."]}